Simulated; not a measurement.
{"material": "amorphous MgAl₂O₄", "defect": "C in place of O", "method": "These results are calculated by density functional theory, in the hybrid HSE06 unless a key names another functional. The film is modelled by 6 periodic cells, with no surface, which were chosen from 8 for a low energy and a wide gap. First the learned potential PET-MAD-S 1.6 quenched them from the melt at about 60 K/ps, with springs to keep hot anions from pairing. r²SCAN then aged each by keeping whichever of over 100 local disturbances lowered it, and r²SCAN+rVV10 relaxed it to zero stress. Plain r²SCAN then relaxed its atoms once more. Each site is a random O atom of a cell. The film only relaxes about the defect, and isn't melted or annealed with it, so an impurity that was there during growth may be bonded otherwise. Our plane-wave PAW DFT code relaxed each charge at fixed volume and spin, first in r²SCAN (500 eV) from distorted starts and from the neighbouring charges' structures, and then in HSE06 (450 eV) from the best of those, at the k-point (¼, ¼, ¼), with Γ too for the band edges. Spin–orbit coupling and zero-point motion are left out. Charged cells have Kumagai and Oba's correction, and vertical levels that of Gake et al., both in our own code, with the film's dielectric constants from perturbation theory in r²SCAN, at Γ in one to three of its cells.", "known_error": "In our tests, mostly on vacancies, H and main-group guests in oxides and nitrides, a site's thermodynamic level in HSE06 moved by 0.05 eV in VASP at the same structures (root mean square), by 0.2 in a cell four times as large, and by 0.2 with 60% more starts, which moved a mean of six sites by 0.1. Most hardly moved, and a few by 1 eV or more. Those starts moved HSE06's vertical levels by 0.4 eV, and formation energies in both HSE06 and r²SCAN by 0.2, apart from two sites in Si₃N₄. Where we compared them, HSE06's gaps of such cells lay from about 1.5 eV under measured ones (SiO₂ and AlN) to about 1 over (Nb₂O₅), so whether a level near an edge is in a real film's gap isn't settled.", "check_against_measurements": "In HSE06, eleven vertical levels in amorphous oxides were 0.9 eV from measured absorption, photoemission and detrapping energies (root mean square), which misses our bar of 0.6, though an absorption also has the attraction that these leave out. The error in a change was 1.2 eV, against 2.1 for predicting none. HSE06's thermodynamic levels in two silicate glasses failed against redox potentials in melts: under 80% of pairs were in order, and changes were worse than predicting none. A melt compensates each charge and these cells don't, and the errors follow the defect's charge, by about 1 eV for each unit.", "definitions": "A level is the Fermi level at which two relaxed charges are equal in energy, whatever barrier lies between them. A vertical level keeps the atoms of its first charge, and has no attraction between electron and hole. Each method's edges are its own highest filled and lowest empty levels of the same cell with nothing added. They can be tail states, and they and the film's own traps can lie on the miscoordinated atoms that a fast quench leaves. U is the level at which a charge gains an electron less that at which it loses one. It is given only at sites where every carrier is on or beside the defect, so its mean needn't be the difference of the mean levels. A carrier counts as spread if under about half of it lies in a sphere of 15 atoms' volume. So small a cell can't hold a shallow, hydrogen-like state. A state with no unpaired electron is spin-restricted. Each method has its own state of each charge, which is the lowest that it found, except that one with a spread carrier has to be 0.7 eV lower to count, and one with a carrier trapped elsewhere 0.5 eV. Charges that weren't tried can be lower, as the film itself can trap further carriers. A bond is any contact within 0.45 Å of the covalent radii's sum that no third atom bridges at over 80°. Formation energies have the Fermi level at the method's own valence edge, and exchange atoms with graphite and O₂ molecules. They leave out what the glass itself gained, where undoing the defect shows a gain. An atom's spin or share is that in its Voronoi cell.", "charges_tried": ["+2", "+1", "0", "−1", "−2"], "site": "5 of 6", "place_angstrom": [0.81, 2.7, 2.74], "bonds_of_the_O_that_was_there_in_r2scan": "Al at 1.74, Al at 1.88, Mg at 2.01 Å", "the_host_cells_atoms_by_number_of_bonds_in_r2scan": {"Al": {"4": 20, "5": 8, "6": 2}, "Mg": {"4": 2, "5": 10, "6": 3}, "O": {"2": 1, "3": 31, "4": 27, "5": 1}}, "structure_before_relaxing_made_from_the_r2scan_host": {"lattice_angstrom": [[10.273, 0.013, -0.194], [0.013, 10.474, -0.125], [-0.193, -0.126, 10.671]], "positions_angstrom": {"Al1": [0.0, 4.63, 5.77], "Al2": [-0.74, 8.29, 9.81], "Al3": [2.14, 2.19, 1.51], "Al4": [6.26, 0.18, 3.02], "Al5": [10.37, 5.87, 7.88], "Al6": [6.32, 7.61, 3.11], "Al7": [8.72, 0.2, 7.76], "Al8": [4.37, 4.16, 2.86], "Al9": [6.76, 8.3, 8.39], "Al10": [1.55, 3.83, 8.98], "Al11": [5.76, 2.62, 5.35], "Al12": [2.84, 1.79, 7.32], "Al13": [0.47, 4.34, 3.22], "Al14": [10.03, 9.59, 5.13], "Al15": [5.67, 7.75, 0.19], "Al16": [7.42, 4.69, 3.81], "Al17": [0.39, 2.0, 6.72], "Al18": [4.22, 7.07, 7.0], "Al19": [1.99, 5.23, 0.73], "Al20": [8.89, 7.08, 4.88], "Al21": [1.87, 9.85, 3.3], "Al22": [3.37, 7.09, 2.07], "Al23": [8.21, 9.26, 1.19], "Al24": [4.04, 2.25, 9.88], "Al25": [7.39, 5.6, 9.56], "Al26": [3.21, 9.49, 5.88], "Al27": [6.65, 3.67, 0.79], "Al28": [2.37, 7.4, 9.91], "Al29": [8.36, 1.2, 10.35], "Al30": [5.61, 0.79, 7.33], "Mg31": [6.28, 5.41, 6.61], "Mg32": [3.41, 10.07, 0.82], "Mg33": [1.05, 0.64, 9.88], "Mg34": [7.96, 3.09, 7.39], "Mg35": [3.9, 9.6, 8.66], "Mg36": [5.98, 0.21, 10.63], "Mg37": [9.9, 3.89, 0.16], "Mg38": [1.71, 7.2, 4.77], "Mg39": [6.58, 9.02, 5.76], "Mg40": [1.33, 8.95, 7.93], "Mg41": [2.93, 4.34, 5.94], "Mg42": [3.59, 1.8, 4.21], "Mg43": [4.37, 4.91, 9.1], "Mg44": [9.98, 1.05, 2.37], "Mg45": [0.39, 7.25, 2.09], "O46": [5.7, 1.5, 4.0], "O47": [10.15, 7.26, 3.76], "O48": [1.33, 4.84, 7.26], "O49": [9.46, 6.09, 6.3], "O50": [1.82, 7.02, 0.8], "O51": [4.99, 0.96, 9.04], "O52": [2.54, 5.44, 9.72], "O53": [7.84, 9.97, 10.31], "O54": [6.24, 9.16, 3.88], "O55": [4.87, 9.74, 6.64], "O56": [8.09, 7.31, 9.12], "O57": [8.47, 1.66, 8.68], "O58": [9.7, 8.46, 0.71], "O59": [0.56, 7.33, 8.94], "O60": [0.38, 5.21, 1.72], "O61": [7.21, 9.8, 7.57], "O62": [4.3, 3.75, 4.61], "O63": [-0.16, 4.63, 9.3], "O64": [9.19, 4.47, 3.9], "O65": [2.23, 8.13, 3.03], "O66": [3.18, 5.26, 2.06], "O67": [3.04, 1.4, 0.02], "O68": [9.75, 0.51, 6.35], "O69": [9.53, 3.25, 6.27], "O70": [-0.35, 9.75, 8.82], "O71": [7.2, 2.04, 0.5], "O72": [3.58, 2.65, 2.39], "O73": [1.2, 8.77, 5.97], "O74": [5.58, 8.85, 9.58], "O75": [4.86, 6.79, 2.92], "O76": [3.26, 3.12, 8.54], "O77": [2.59, 0.02, 7.49], "O78": [5.27, 10.39, 1.46], "O79": [1.7, 3.54, 0.2], "O80": [7.38, 6.5, 4.08], "O81": [6.86, 1.73, 6.55], "O82": [6.26, 4.2, 2.49], "O83": [1.39, 5.01, 4.65], "O84": [1.92, 0.38, 2.01], "O85": [6.06, 7.38, 7.02], "O86": [0.24, 10.21, 3.8], "O87": [3.47, 7.71, 5.59], "O88": [10.11, 1.62, 0.37], "O89": [4.01, 7.94, 0.6], "O90": [4.95, 3.56, 10.54], "O91": [1.08, 2.06, 8.36], "O92": [7.18, 4.68, 8.12], "O93": [6.96, 7.98, 1.43], "O94": [2.16, 9.3, 9.86], "O95": [4.42, 1.91, 6.47], "O96": [6.82, 4.07, 5.32], "O97": [4.34, 5.33, 7.08], "O98": [3.04, -0.04, 4.55], "O99": [5.75, 6.18, 9.93], "O100": [3.27, 7.72, 8.31], "O101": [1.92, 2.39, 5.91], "O102": [8.03, 0.1, 2.45], "O103": [8.56, 8.67, 5.49], "O104": [8.01, 4.65, 0.22], "C105": [0.81, 2.7, 2.74]}}, "gap_in_hse06_ev": 5.15, "gap_in_r2scan_ev": 4.05, "levels": [{"charges": "+2/+1", "above_valence_edge_in_hse06_ev": 3.04, "below_conduction_edge_in_hse06_ev": 2.1, "above_valence_edge_in_r2scan_ev": 2.2}, {"charges": "+1/0", "above_valence_edge_in_hse06_ev": 3.7, "below_conduction_edge_in_hse06_ev": 1.44, "above_valence_edge_in_r2scan_ev": 2.66}, {"charges": "0/−1", "above_valence_edge_in_hse06_ev": 3.45, "below_conduction_edge_in_hse06_ev": 1.69, "above_valence_edge_in_r2scan_ev": 2.58}, {"charges": "−1/−2", "above_valence_edge_in_hse06_ev": 4.18, "below_conduction_edge_in_hse06_ev": 0.97, "above_valence_edge_in_r2scan_ev": 3.42}, {"charges": "+1/−1", "above_valence_edge_in_hse06_ev": 3.58, "below_conduction_edge_in_hse06_ev": 1.57, "above_valence_edge_in_r2scan_ev": 2.62}], "vertical_levels": [{"from_charge": "+2", "to_charge": "+1", "above_valence_edge_in_hse06_ev": 4.77, "below_conduction_edge_in_hse06_ev": 0.37}, {"from_charge": "+1", "to_charge": "+2", "above_valence_edge_in_hse06_ev": 1.23, "below_conduction_edge_in_hse06_ev": 3.91}, {"from_charge": "+1", "to_charge": "0", "above_valence_edge_in_hse06_ev": 5.77, "below_conduction_edge_in_hse06_ev": -0.62, "notes_on_hse06": ["Here it lies within the conduction band."]}, {"from_charge": "0", "to_charge": "+1", "above_valence_edge_in_hse06_ev": 0.4, "below_conduction_edge_in_hse06_ev": 4.75}, {"from_charge": "0", "to_charge": "−1", "above_valence_edge_in_hse06_ev": 4.77, "below_conduction_edge_in_hse06_ev": 0.38}, {"from_charge": "−1", "to_charge": "0", "above_valence_edge_in_hse06_ev": 2.15, "below_conduction_edge_in_hse06_ev": 2.99}, {"from_charge": "−1", "to_charge": "−2", "above_valence_edge_in_hse06_ev": 6.02, "below_conduction_edge_in_hse06_ev": -0.87, "notes_on_hse06": ["Here it lies within the conduction band."]}, {"from_charge": "−2", "to_charge": "−1", "above_valence_edge_in_hse06_ev": 2.84, "below_conduction_edge_in_hse06_ev": 2.31}], "u_by_charge_in_hse06_ev": {"+1": 0.66, "0": -0.25, "−1": 0.73}, "states_in_hse06": [{"charge": "+2", "unpaired_electrons": 2, "carriers": "on or beside the defect", "lowest_of_the_charges_tried_at_fermi_levels": "below 3.04 eV", "formation_energy_in_r2scan_ev": 4.12, "correction_included_in_hse06_ev": 0.63, "bonds_of_the_added_C": "O at 1.32, Al at 2.16, Mg at 2.26 Å", "new_bonds_between_anions": ["O72–C105 at 1.32 Å"], "atoms_with_most_spin": [{"atom": "C105", "spin": 1.24}, {"atom": "O72", "spin": 0.34, "from_the_added_atom_angstrom": 1.3, "bonds": "C at 1.32, Al at 1.86, Mg at 2.11 Å"}, {"atom": "Mg44", "spin": 0.1, "from_the_added_atom_angstrom": 2.3, "bonds": "O at 1.98, O at 1.99, C at 2.26, O at 2.42 Å"}], "other_minima": [{"uncorrected_energy_over_this_in_hse06_ev": 0.12, "unpaired_electrons": 0}], "unpaired_electrons_tried_in_either_method": [0, 2], "starts": {"HSE06": 2, "r²SCAN": 19}, "largest_force_ev_per_angstrom": 0.038, "relaxed_positions_of_atoms_that_moved_over_0.15_angstrom": {"Al3": [1.85, 1.89, 1.2], "Al8": [4.62, 4.8, 3.08], "Al13": [0.31, 5.0, 3.38], "Al26": [3.36, 9.56, 5.87], "Al27": [6.88, 3.8, 0.89], "Al28": [2.3, 7.31, 9.8], "Al29": [8.72, 1.27, 10.45], "Mg32": [3.58, 10.02, 0.81], "Mg33": [1.22, 0.43, 9.69], "Mg36": [6.07, 0.14, 10.43], "Mg37": [9.69, 4.17, 0.29], "Mg40": [1.34, 8.83, 7.81], "Mg42": [3.35, 1.9, 4.34], "Mg44": [9.6, 1.19, 2.63], "Mg45": [0.51, 7.41, 2.0], "O46": [5.55, 1.53, 3.95], "O47": [10.17, 6.91, 3.6], "O50": [2.01, 7.04, 0.79], "O53": [7.92, 10.18, 10.45], "O54": [6.02, 9.17, 3.81], "O60": [0.44, 5.36, 1.69], "O62": [4.2, 3.78, 4.46], "O64": [9.14, 4.59, 4.1], "O71": [8.22, 2.6, 0.84], "O72": [2.03, 2.66, 2.88], "O73": [1.0, 8.65, 5.93], "O75": [4.85, 6.61, 3.15], "O78": [5.39, 10.67, 1.29], "O82": [6.33, 4.32, 2.54], "O83": [1.42, 5.15, 4.8], "O84": [2.2, 0.29, 2.02], "O88": [10.53, 1.25, 0.4], "O89": [4.24, 8.09, 0.93], "O90": [5.25, 3.35, 10.59], "O94": [2.28, 9.2, 9.84], "O103": [8.54, 8.67, 5.24], "O104": [7.95, 5.09, 0.33], "C105": [0.76, 2.9, 3.13]}}, {"charge": "+1", "unpaired_electrons": 1, "carriers": "on or beside the defect", "lowest_of_the_charges_tried_at_fermi_levels": "above 3.04 eV and below 3.58 eV", "formation_energy_in_r2scan_ev": 6.32, "correction_included_in_hse06_ev": 0.1, "bonds_of_the_added_C": "O at 1.45, Al at 1.91, Al at 2.11, Mg at 2.18 Å", "new_bonds_between_anions": ["O72–C105 at 1.45 Å"], "atoms_with_most_spin": [{"atom": "C105", "spin": 0.69}, {"atom": "O72", "spin": 0.13, "from_the_added_atom_angstrom": 1.4, "bonds": "C at 1.45, Al at 1.81, Mg at 1.99 Å"}], "unpaired_electrons_tried_in_either_method": [1, 3], "starts": {"HSE06": 1, "r²SCAN": 18}, "largest_force_ev_per_angstrom": 0.036, "relaxed_positions_of_atoms_that_moved_over_0.15_angstrom": {"Al3": [1.76, 1.84, 1.26], "Al8": [4.63, 4.78, 3.04], "Al13": [0.48, 4.5, 3.35], "Al27": [6.89, 3.8, 0.86], "Al29": [8.7, 1.24, 10.37], "Mg33": [1.23, 0.48, 9.61], "Mg36": [6.04, 0.13, 10.44], "Mg37": [9.7, 4.14, 0.27], "Mg42": [3.38, 1.88, 4.3], "Mg44": [9.75, 1.03, 2.53], "O46": [5.56, 1.53, 3.92], "O53": [7.88, 10.15, 10.41], "O54": [6.08, 9.15, 3.81], "O62": [4.27, 3.81, 4.47], "O64": [9.22, 4.68, 4.04], "O71": [8.2, 2.59, 0.75], "O72": [2.31, 2.61, 2.8], "O75": [4.86, 6.61, 3.05], "O78": [5.36, 10.56, 1.31], "O79": [1.55, 3.49, 0.21], "O82": [6.37, 4.32, 2.53], "O83": [1.42, 5.15, 4.76], "O84": [2.07, 0.15, 1.96], "O88": [10.51, 1.18, 0.25], "O89": [4.11, 7.96, 0.72], "O90": [5.24, 3.33, 10.61], "O99": [5.66, 6.19, 9.8], "O104": [7.96, 5.09, 0.31], "C105": [0.87, 2.67, 2.99]}}, {"charge": "0", "unpaired_electrons": 2, "carriers": "on or beside the defect", "formation_energy_in_r2scan_ev": 8.98, "bonds_of_the_added_C": "Al at 1.93, Al at 2.06, Mg at 2.23 Å", "atoms_with_most_spin": [{"atom": "C105", "spin": 1.55}], "other_minima": [{"uncorrected_energy_over_this_in_hse06_ev": 0.02, "unpaired_electrons": 0}], "unpaired_electrons_tried_in_either_method": [0, 2], "starts": {"HSE06": 2, "r²SCAN": 21}, "largest_force_ev_per_angstrom": 0.035, "relaxed_positions_of_atoms_that_moved_over_0.15_angstrom": {"Al13": [0.4, 4.6, 3.32], "Mg44": [9.98, 0.9, 2.28], "O64": [9.13, 4.69, 4.03], "O83": [1.38, 5.13, 4.76], "C105": [0.83, 2.77, 2.88]}}, {"charge": "−1", "unpaired_electrons": 1, "carriers": "on or beside the defect", "lowest_of_the_charges_tried_at_fermi_levels": "above 3.58 eV and below 4.18 eV", "formation_energy_in_r2scan_ev": 11.56, "correction_included_in_hse06_ev": 0.21, "bonds_of_the_added_C": "Al at 1.86, Al at 2.00, Mg at 2.07 Å", "atoms_with_most_spin": [{"atom": "C105", "spin": 0.76}], "unpaired_electrons_tried_in_either_method": [1], "starts": {"HSE06": 2, "r²SCAN": 21}, "largest_force_ev_per_angstrom": 0.027, "relaxed_positions_of_atoms_that_moved_over_0.15_angstrom": {"Al13": [0.43, 4.5, 3.31], "Mg44": [9.82, 1.04, 2.42], "O64": [9.16, 4.83, 4.06], "O72": [3.69, 2.63, 2.29], "O83": [1.39, 5.15, 4.76], "O84": [2.07, 0.32, 2.0]}}, {"charge": "−2", "unpaired_electrons": 0, "lowest_of_the_charges_tried_at_fermi_levels": "above 4.18 eV", "formation_energy_in_r2scan_ev": 14.98, "correction_included_in_hse06_ev": 0.75, "bonds_of_the_added_C": "Al at 1.84, Al at 1.94, Mg at 2.10, Mg at 2.10 Å", "unpaired_electrons_tried_in_either_method": [0], "starts": {"HSE06": 1, "r²SCAN": 9}, "largest_force_ev_per_angstrom": 0.027, "relaxed_positions_of_atoms_that_moved_over_0.15_angstrom": {"Al8": [4.38, 3.98, 2.67], "Al11": [5.56, 2.55, 5.23], "Al12": [2.77, 1.85, 7.53], "Al24": [3.96, 2.37, 10.25], "Al30": [5.45, 0.95, 7.4], "Mg37": [9.95, 3.87, 0.31], "Mg42": [2.58, 2.01, 4.32], "O46": [5.92, 1.57, 3.87], "O62": [4.06, 3.51, 4.38], "O64": [9.15, 4.6, 4.0], "O67": [2.91, 1.29, -0.12], "O72": [3.96, 2.71, 1.52], "O76": [3.2, 3.15, 8.73], "O83": [1.36, 5.15, 4.78], "O84": [2.12, 0.23, 1.98], "O90": [5.18, 3.65, 10.31], "O95": [4.31, 2.06, 6.57], "O96": [6.58, 4.08, 5.24], "O98": [2.94, 0.06, 4.63], "O101": [1.85, 2.47, 6.1], "C105": [1.09, 2.62, 2.98]}}]}